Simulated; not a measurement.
{"formula": "ScNiPtAl", "space_group": "F-43m", "property": "optical response and colour of a metal", "method": {"name": "r²SCAN", "program": "dft", "known_error": "In our tests on 21 metals, its reflectance near 633 nm missed the measured one by 4 percentage points in the median, but by 19 to 28 in copper, TiN and AuAl₂, and in an earlier test by 38 in VN."}, "notes": ["The spectrum is that of independent particles, without local fields or spin–orbit coupling. The free electrons' damping isn't calculated, but taken as 0.1 eV. The transitions between bands are smeared by 0.1 eV, and their lifetimes, which would smooth peaks and dips, are left out.", "A reflectance is a flat surface's at normal incidence, and the colour is that of its mirror reflection in daylight. They and ε are means over polarisations. The film is free-standing and has that mean ε, and the sunlight is AM1.5G. The sphere is far smaller than the wavelength, and a value for a range is a mean over photon energy. The dip is the lowest clear local minimum from 390 to 750 nm, and its place is only rough.", "These are the figures of the magnetic order that is given, and can change much with that order. The plasma energy and colour can be far off if the moments are false. Its magnetic order, with its orbitals, has less symmetry than the structure, and so adds to any difference between polarisations. Domains, or warmth, would average that part out.", "The lowest plasmon is taken as the first energy at which ε₁ rises through zero with an ε₂ under 2, or under 5 if that zero is sharp. The strongest peak of energy loss can lie far higher. Over 8 eV ε₁ often grazes zero, so the plasmon can be many eV wide, and another zero could have counted. Its energy hasn't been tested against measurement."], "caution": "The crystal's structure or ground state is in some doubt; see the notes after the results.", "structure": {"cell": {"a": 6.194}, "sites": [["Sc", "4a", 0, 0, 0], ["Ni", "4c", 0.25, 0.25, 0.25], ["Pt", "4d", 0.75, 0.75, 0.75], ["Al", "4b", 0.5, 0.5, 0.5]], "relaxed_in": "r²SCAN", "starting_structure": "a calculated one from the Open Quantum Materials Database"}, "values": {"unscreened_plasma_energy_of_free_electrons_eV": 3.51, "polarisation_of_plasmon_and_onset": "in the direction in which the crystal conducts best", "lowest_plasmon_eV": 15.14, "interband_onset_eV": null, "reflectance_percent": {"450 nm": 41, "550 nm": 39, "633 nm": 53, "650 nm": 54}, "permittivity_at_633_nm": {"ε1": -4.1, "ε2": 11}, "dip_in_reflectance": {"wavelength_nm": 510, "reflectance_percent": 35}, "interband_ε2": {"0.5 eV": 153, "0.75 eV": 73, "1 eV": 33, "1.25 eV": 26, "1.5 eV": 15, "2 eV": 10, "3 eV": 11, "5 eV": 11}, "plasmonic_quality_−ε1/ε2_at_633_nm": 0.37, "colour_CIELAB": {"L*": 71, "a*": 12, "b*": 3, "C*": 12}, "sunlight_absorbed_by_an_opaque_piece_percent": 41, "daylight_through_a_10_nm_film_percent": 44, "width_of_hyperbolic_range_eV": null, "absorption_of_a_small_sphere_in_water_um2_per_um3": {"400 to 700 nm": 21, "700 to 1350 nm": 6.1}, "mean_interband_ε2_from_800_to_2500_nm": 51}, "ground_state": {"method": "r²SCAN", "program": "dft", "energy_above_hull_meV_per_atom": 67, "magnetic_order": "antiferromagnetic"}, "notes_on_the_results": {"notes": ["The free electrons' plasma energy is 3.51 eV (3.6 at 38° from c, 3.6 at 38° from b and 3.3 at 55° from b). The plasmon is given for light polarised in the direction in which the crystal conducts best. That polarisation's ε₁ first rises through zero at 0.28 eV, but with an ε₂ of 121 that is too damped to count as a plasmon. The lowest zero that is sharp, or has little loss, is the plasmon at 15.14 eV.", "Up to 8 eV, the mean ε₂ of the transitions between bands has local peaks of 159 at 0.5 eV, 12 at 2.8 eV, 13 at 4.7 eV and 9.1 at 6.5 eV. For light polarised in the direction in which the crystal conducts best, the ε₂ of the transitions between bands is already over 1 at 0.3 eV, the lowest energy that is looked at, so no onset is given. A clear window, in which it stays under 1 just above the plasmon, is looked for only where the plasmon lies under 5 eV.", "At 633 nm, depending on the polarisation, the reflectance runs from 51 to 54%, a contrast of 2 points by the unrounded values.", "Between 0.5 and 5 eV, a small sphere of it in water absorbs with its most prominent peak at 2.21 eV, where its cross-section for each volume is 26 μm² per μm³ and ε is −1.4 + 8.3i for the polarisation that absorbs most. By 5 eV that cross-section has risen further, to 48. The sphere's plasmon needs ε₁ near −3.5 and a small ε₂.", "From 6.41 eV to 6.48 eV, ε₁ is negative for one polarisation and positive for another, and that is the widest of several such stretches. But to count as hyperbolic it has to be larger in size than ε₂ in both, and no such range is 0.05 eV wide. Within that stretch it comes nearest at 6.44 eV, where ε is −0.14 + 9.1i at 55° from c and 0.14 + 9.0i at 45° from a.", "The order of its spins splits polarisations that the structure makes alike, so its contrast between polarisations and any hyperbolic range may owe something to that order, and aren't given as values.", "The remaining notes are on the crystal's structure and ground state.", "Only some starts reach its moments, and DFT often gives such a metal moments that the real one lacks, so this one's may not be real."]}, "run_times": {"this_property": ["r²SCAN single point with independent-particle optics (8 atoms, 2,048 k-points, 118 bands, k·p interpolation between the k-points, spin-polarised): 1.9 min on 16 vCPUs (AMD EPYC)."]}}